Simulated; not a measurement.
{"formula": "CdZnO2", "space_group": "P-4m2", "property": "second-order optical susceptibility", "method": {"name": "r²SCAN perturbation theory to third order, for the electrons at low frequency with the ions held", "program": "The DFT code, with our own scripts for the figures over directions", "known_error": "The error of these figures isn't known, since our tests against measurement counted no such run."}, "notes": ["The response has local fields but no excitons, and keeps r²SCAN's own gap, which is about 0.4 eV on its k-mesh, though a mesh can miss the band edges.", "A direction in square brackets is a lattice vector's.", "r²SCAN can make the gap of an oxide of Zn far too narrow and the electrons' response too large, as in our tests it made ZnO's d₃₃ three times what Zu et al. (arXiv:2304.14532) measured.", "The remaining notes are on the crystal's structure and ground state.", "The gap of an oxide of Zn, Cd, In or tetravalent Sn in r²SCAN is often half the real one."], "caution": "Some of these results are doubtful; see the notes after them.", "values": {"powder_d_pm_per_V": null, "largest_d_with_pump_and_harmonic_polarised_alike_pm_per_V": null}, "structure": {"cell": {"a": 3.363, "c": 4.9}, "sites": [["Cd", "1a", 0, 0, 0], ["Zn", "1c", 0.5, 0.5, 0.5], ["O", "2g", 0, 0.5, 0.2851]], "relaxed_in": "r²SCAN", "starting_structure": "a calculated one from the Alexandria database"}, "ground_state": {"method": "r²SCAN", "program": "dft", "energy_above_hull_meV_per_atom": 74, "magnetic_order": "none"}, "notes_on_the_results": {"notes": ["This run failed a check, so its figures are only in these notes, as calculated, and aren't given as values. In r²SCAN the least direct gap is only 0.37 eV, under our limit of 0.7 eV, below which a response of third order depends strongly on the gap, and may not be converged.", "d = χ⁽²⁾/2 in pm/V, with x, y and z along a, b and c: d₃₁ = +118, and symmetry gives the rest.", "Kurtz and Perry's root mean square over orientations, as for a powder, is 99.4 pm/V. With the pump and its harmonic polarised alike, d reaches 136 pm/V, along [201].", "The electrons' refractive index at low frequency is 2.539 for light polarised across c and 2.473 along it. Miller's ratio, the powder's d over the cube of the mean susceptibility of 5.34, is 0.654 pm/V.", "The remaining notes are on the crystal's structure and ground state.", "Another structure of this formula, one from Alexandria in space group Pna2_1, lies 33 meV per atom below the crystal."]}, "run_times": {"this_property": ["r²SCAN DFPT Raman tensors and χ⁽²⁾ with their ground state (4 atoms, 245 k-points, 5,600-point k-mesh for the density and further k-points of its own for the field's response): 3.4 min on 16 vCPUs (Intel Xeon)."]}}